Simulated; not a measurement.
{"formula": "Rb(UO2)2(C2O4)2(OH)·2H2O", "space_group": "P2_1/m", "property": "electric field gradients and quadrupole couplings", "method": {"name": "r²SCAN+U (U = 1 eV on uranium)", "program": "dft", "known_error": "In our tests on 74 crystals, none a known magnet or with a U, 83 quadrupole couplings lay typically 10% from the measured ones, but small ones can be far off, and in four salts with nearly degenerate d orbitals Fe's Mössbauer splittings were mostly 1.6 to 3 times too large."}, "notes": ["The gradients are for atoms at rest. Vzz is the tensor's principal value of largest size. A coupling is the size of eQVzz/h, for the isotope's tabulated quadrupole moment Q (Stone, IAEA, INDC(NDS)-0833, 2021). A site's number counts its element's sites in the structure's order. The gradients are calculated with harder PAW data than usual, which can change the gradients at elements other than U by about a tenth.", "Spin–orbit coupling is left out, which can move the gradients at and beside U. In our tests it moved some heavy elements' by next to nothing, and Bi's in Bi₂Se₃ by over half.", "Our tests had no ²H. Where water or a CH₃, NH₃ or NH₄ group turns, a measured coupling is an average, and can be far smaller.", "The remaining notes are on the crystal's structure and ground state.", "In our tests on UO₂, CeO₂ and CeF₃, the gap in r²SCAN+U was about 1 to 3 eV too narrow (against the measured gaps in Chen and Kaltsoyannis, J. Phys. Chem. C 126, 11426, 2022; Lukens et al., Chemical Science, 2023; and Itoh et al., Journal of Luminescence, 2009).", "With spin–orbit coupling a gap in r²SCAN+U is usually too narrow, so it needn't be nearer the real one than the gap without."], "caution": "Some of these results are doubtful; see the notes after them.", "structure": {"cell": {"a": 5.619, "b": 13.567, "c": 9.714, "beta": 95.76}, "sites": [["Rb", "2e", 0.0986, 0.25, 0.0899], ["U", "4f", 0.2854, 0.5892, 0.2622], ["H", "2e", 0.1172, 0.25, 0.4663], ["H", "2e", 0.363, 0.25, 0.3981], ["H", "2e", 0.4681, 0.25, 0.6231], ["H", "4f", 0.2938, 0.6942, 0.6439], ["C", "4f", 0.0187, 0.5478, 0.5416], ["C", "4f", 0.4549, 0.0514, 0.0173], ["O", "2e", 0.2885, 0.25, 0.4839], ["O", "2e", 0.6093, 0.25, 0.6939], ["O", "2e", 0.644, 0.25, 0.3008], ["O", "4f", 0.0163, 0.6285, 0.166], ["O", "4f", 0.0653, 0.052, 0.3444], ["O", "4f", 0.1325, 0.6153, 0.4878], ["O", "4f", 0.3248, 0.0565, 0.1145], ["O", "4f", 0.4424, 0.05, 0.6468], ["O", "4f", 0.4814, 0.6217, 0.0541]], "relaxed_in": "r²SCAN+U (U = 1 eV on uranium)", "starting_structure": "a calculated one from the Materials Project"}, "values": {"sites": {"Rb": {"Vzz_1e21_V_per_m2": -3.36, "asymmetry": 0.19, "isotope": "87Rb", "quadrupole_coupling_size_MHz": 10.8, "highest_NQR_line_MHz": 5.45}, "U": {"Vzz_1e21_V_per_m2": 110, "asymmetry": 0.15, "Vzz_axis": "towards a neighbouring O"}, "H1": {"Vzz_1e21_V_per_m2": 4.28, "asymmetry": 0.13, "isotope": "2H", "quadrupole_coupling_size_MHz": 0.295, "highest_NQR_line_MHz": 0.231}, "H2": {"Vzz_1e21_V_per_m2": 3.74, "asymmetry": 0.15, "isotope": "2H", "quadrupole_coupling_size_MHz": 0.258, "highest_NQR_line_MHz": 0.204}, "H3": {"Vzz_1e21_V_per_m2": 2.74, "asymmetry": 0.06, "isotope": "2H", "quadrupole_coupling_size_MHz": 0.189, "highest_NQR_line_MHz": 0.145}, "H4": {"Vzz_1e21_V_per_m2": 3.77, "asymmetry": 0.1, "isotope": "2H", "quadrupole_coupling_size_MHz": 0.26, "highest_NQR_line_MHz": 0.202}, "C1": {"Vzz_1e21_V_per_m2": 4.65, "asymmetry": 0.12}, "C2": {"Vzz_1e21_V_per_m2": 4.55, "asymmetry": 0.07}, "O1": {"Vzz_1e21_V_per_m2": -16.4, "asymmetry": 0.7, "isotope": "17O", "quadrupole_coupling_size_MHz": 10.2, "highest_NQR_line_MHz": 2.83}, "O2": {"Vzz_1e21_V_per_m2": 6.67, "asymmetry": 0.31, "isotope": "17O", "quadrupole_coupling_size_MHz": 4.13, "highest_NQR_line_MHz": 1.22}, "O3": {"Vzz_1e21_V_per_m2": -13.6, "asymmetry": 0.87, "isotope": "17O", "quadrupole_coupling_size_MHz": 8.39, "highest_NQR_line_MHz": 2.27}, "O4": {"Vzz_1e21_V_per_m2": 1.05, "asymmetry": 0.34, "isotope": "17O", "quadrupole_coupling_size_MHz": 0.65, "highest_NQR_line_MHz": 0.191}, "O5": {"Vzz_1e21_V_per_m2": -11.0, "asymmetry": 0.62, "isotope": "17O", "quadrupole_coupling_size_MHz": 6.82, "highest_NQR_line_MHz": 1.92}, "O6": {"Vzz_1e21_V_per_m2": -10.1, "asymmetry": 0.84, "isotope": "17O", "quadrupole_coupling_size_MHz": 6.26, "highest_NQR_line_MHz": 1.7}, "O7": {"Vzz_1e21_V_per_m2": -11.3, "asymmetry": 0.59, "isotope": "17O", "quadrupole_coupling_size_MHz": 6.98, "highest_NQR_line_MHz": 1.97}, "O8": {"Vzz_1e21_V_per_m2": 1.26, "asymmetry": 0.2, "isotope": "17O", "quadrupole_coupling_size_MHz": 0.78, "highest_NQR_line_MHz": 0.232}, "O9": {"Vzz_1e21_V_per_m2": -11.2, "asymmetry": 0.59, "isotope": "17O", "quadrupole_coupling_size_MHz": 6.93, "highest_NQR_line_MHz": 1.96}}}, "ground_state": {"method": "r²SCAN+U", "program": "dft", "energy_above_hull_meV_per_atom": 67, "magnetic_order": "none"}, "notes_on_the_results": {"notes": ["Where the asymmetry is near 1, Vzz's sign and axis say little.", "The remaining notes are on the crystal's structure and ground state.", "The crystal's relaxation moved far from the starting structure.", "The ground state's band edges weren't searched for again with spin–orbit coupling, so its gap with that may be too wide."]}, "run_times": {"this_property": ["r²SCAN+U single point with electric field gradients (54 atoms, 60 k-points, 800 eV cutoff): 1.9 min on 16 vCPUs (AMD EPYC)."]}}